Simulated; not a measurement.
{"step": "Cu(CH3N(CH3)CH2C(CH3)O)* → Cu* + CH3N(CH3)CH2C(CH3)O*", "face": "θ-CuAl₂(001)", "about": "Part of a network of reactions for the thermal atomic layer deposition of CuAl2 on itself. The slab was cut from the crystal at rev-vdW-DF2's lattice (a = 6.044, c = 4.870 Å), and is 7.1 Å thick, with its lowest 55% of atoms held and Al outermost. In rev-vdW-DF2 it had the lowest surface energy of 29 endings of 9 low-index faces that aren't polar, each in its smallest cell, at chemical potentials midway between those of the film's equilibria with its two neighbouring solids. In rev-vdW-DF2's tests of this slab with Cl, CO and an adatom, a finer k-mesh than the energies' moved an energy of adsorption by up to 0.07 eV (5.8%), a wider cell (where the site was the same) by 0.02 eV (1.8%), and more held layers by 0.10 eV (8.0%), where the percentages are of those energies' mean size. The film is taken to be this form of the crystal, though it may grow in another, or be amorphous.", "method": "Plane-wave PAW DFT in our DFT code. rev-vdW-DF2 made the structures and vibrations, from starts that learned potentials proposed, and r²SCAN+rVV10, optB88-vdW and RPBE are single points on those structures. optB88-vdW is close kin to rev-vdW-DF2, so their agreement shows little, and RPBE has no dispersion, so it binds large fragments too weakly. A star marks what is adsorbed. Each fragment is alone in its cell on a clean face, where a film that grows is crowded and rough. Energies are electronic, with no zero-point energy unless they say so. The slab is Al64Cu24, with its lowest 48 atoms held, in a cell of 1.46 nm² by 25 Å, with a dipole correction. Its k-mesh is 3×3 for structures and 3×3 for energies, which are extrapolated from a Gaussian smearing of 0.2 eV. Each energy had a search for lower electronic states. rev-vdW-DF2's also tested for a magnet, and the other methods have spin only where it found one. Wavenumbers are with the slab held still, so by the reduced mass the stretch of a bond to one of its atoms is too low, by up to about half where that atom is much the lighter. Reactants and products are each at their lowest found, and apart, from runs that aren't among those timed here. Atoms count as bonded within 1.22 times the sum of their covalent radii plus 0.1 Å, and hollows of different stacking aren't told apart.", "search": "The learned potential PET-MAD began 32 scans, and refined the lowest, which it also tried at 24 other places. Another learned potential climbed from 32 copies of the lowest tops. DFT tried 3 of the lowest paths, and a lower one may exist. Moves between sites and conformers are taken to be faster than the step. One calculator jumped between all these structures, which is the likely cause of any warning on its trajectory's energy.", "known_errors": ["Against 15 barriers of small molecules on Ru, Rh, Ir and NiAl, derived from measurements (three are those of functionals that match molecular beams, one of them RPBE), the mean absolute error was 0.41 eV (46% of the mean size) in rev-vdW-DF2, 0.50 (55%) in r²SCAN+rVV10, 0.35 (39%) in optB88-vdW and 0.16 (18%) in RPBE. On average rev-vdW-DF2 put the 7 from the gas 0.56 eV (77%) too low, the 5 splittings on the surface 0.29 eV (31%) too low and the 3 recombinations 0.28 eV (22%) too high. In rev-vdW-DF2, 29 differences between them of over 0.2 eV (0.87 on average) were 58% off, and 86% had the right sign. So rev-vdW-DF2 missed our pass mark (0.2 eV and 25%, with differences under 50% off and 85% right in sign). RPBE met it. Trends between faces are barely tested. No measured case had a halogen, a precursor or a large ligand, or was on Mo or a silicide.", "In all 26 whole reactions that were checked against tabulated enthalpies (of metal halides, carbonyls and RuO₄), all four methods put the way from the gaseous precursor to the film too far uphill, by a mean 1.6 to 1.9 eV a molecule (47% to 57% of the mean size). Their spread doesn't show this error, and how it's shared among the steps is unknown.", "A random 162 steps were searched again on PET-MAD alone, about three times as hard and from another seed. In rev-vdW-DF2 its top was over 0.1 eV lower (about 14% of a typical barrier) in 24, and that much higher in 11. Only 10 of the lower ones were converged saddles that lead to the products, and those were at most 0.5 eV lower.", "As a test of the program alone, VASP made r²SCAN+rVV10 single points on the same structures for 1099 steps of smaller fragments without spin. Its barriers differed from our DFT code's by a mean 0.004 eV (0.6% of their mean size), and by at most 0.03."], "outcome": "The top is a saddle that was converged on DFT's forces, with a negative curvature along its mode. DFT relaxations from its two sides gave the structures before and after it. Those could stop at 0.05 eV/Å, so either may be a shelf and no true minimum.", "top_above_the_reactants_eV": {"rev-vdW-DF2": 0.37, "r²SCAN+rVV10": 0.49, "optB88-vdW": 0.32, "RPBE": 0.37, "range": "0.17 eV, 44% of their mean size (0.17 eV without RPBE)"}, "reaction_energy_eV": {"rev-vdW-DF2": -0.34, "r²SCAN+rVV10": -0.44, "optB88-vdW": -0.42, "RPBE": -0.22, "range": "0.22 eV, 62% of their mean size (0.10 eV without RPBE)", "signs": "agree"}, "rates": {"about": "By transition-state theory, at kT/h over the highest in free energy of the top and the two sides, with no tunnelling, diffusion or count of equivalent paths. Where two fragments meet, a constant is per site, and is to be multiplied by both coverages. The adsorbate's atoms vibrate harmonically on a rigid slab, with imaginary modes and those under 50 cm⁻¹ raised to that, which understates the entropy of what is loosely bound.", "°C": [200, 300, 400], "forward": {"rev-vdW-DF2_zero_point_change_to_the_top_eV": -0.02, "rev-vdW-DF2_prefactor_over_the_top_at_300_°C_per_s": "4.0e+12", "log10_rate_constant_per_s": {"rev-vdW-DF2": [8.9, 9.6, 10.0], "r²SCAN+rVV10": [7.6, 8.5, 9.2], "optB88-vdW": [9.4, 10.0, 10.4], "RPBE": [8.8, 9.5, 10.0], "range": [1.8, 1.5, 1.2], "range_without_RPBE": [1.8, 1.5, 1.2]}}, "backward": {"rev-vdW-DF2_zero_point_change_to_the_top_eV": -0.04, "rev-vdW-DF2_prefactor_over_the_top_at_300_°C_per_s": "7.0e+12", "log10_rate_constant_per_s": {"rev-vdW-DF2": [5.6, 6.9, 7.8], "r²SCAN+rVV10": [3.3, 5.0, 6.2], "optB88-vdW": [5.3, 6.7, 7.6], "RPBE": [6.9, 8.0, 8.7], "range": [3.6, 3.0, 2.5], "range_without_RPBE": [2.3, 1.9, 1.6]}}}, "in_rev-vdW-DF2": {"apart": {"Cu(CH3N(CH3)CH2C(CH3)O)*": "Cu to 4 Al and 1 Cu; C to 1 Al; O to 2 Al", "Cu*": "Cu to 4 Al and 2 Cu", "CH3N(CH3)CH2C(CH3)O*": "C to 1 Al; O to 2 Al; N to 1 Al"}, "along_the_path": {"before": {"eV_against_the_top_on_the_structures_mesh": -0.19, "parting_Cu1–N11_Å": 2.13, "bonded": "Cu to 4 Al and 1 Cu; C to 1 Al; O to 2 Al"}, "top": {"eV_against_the_top_on_the_structures_mesh": 0.0, "parting_Cu1–N11_Å": 2.74, "bonded": "Cu to 4 Al and 1 Cu; C to 1 Al; O to 2 Al"}, "after": {"eV_against_the_top_on_the_structures_mesh": -0.43, "parting_Cu1–N11_Å": 3.46, "bonded": "Cu to 4 Al and 1 Cu; C to 1 Al; O to 2 Al; N to 1 Al"}}, "at_the_top": {"bonds_to_the_slab_Å": {"Cu1–Cu(s)": [2.38], "Cu1–Al(s)": [2.47, 2.51, 2.56, 2.61], "C6–Al(s)": [2.09], "O7–Al(s)": [1.85, 1.9]}, "own_bonds_Å": {"C2–C6": 1.52, "C6–O7": 1.51, "C6–C8": 1.55, "C8–N11": 1.48, "N11–C12": 1.47, "N11–C16": 1.47}, "bader_charge_e": -2.46, "bader_charges_e": {"Cu1": -0.78, "C2": 0.01, "C6": -0.19, "O7": -1.44, "C8": 0.28, "N11": -0.96, "C12": 0.3, "C16": 0.31}, "work_function_eV": {"clean": 4.06, "with_it": 3.53}, "d_band_centre_of_the_bonded_atoms_when_clean_eV": -3.8, "largest_move_of_a_slab_atom_Å": 0.38, "wavenumbers_cm-1": "45 84 96 107 122 140 167 171 196 214 236 255 281 307 325 374 400 437 474 519 658 712 821 888 907 978 1015 1017 1075 1080 1113 1147 1176 1222 1261 1344 1356 1385 1407 1420 1421 1426 1428 1438 1441 1457 2841 2858 2866 2910 2913 2964 2972 2979 2990 3013 3049", "structure_Å": "Cu1 0.00 0.00 1.30; C2 0.21 5.10 2.84; H3 -0.46 4.58 3.55; H4 0.93 5.70 3.43; H5 -0.39 5.81 2.25; C6 0.98 4.14 1.94; O7 -0.02 3.33 1.15; C8 1.84 3.14 2.74; H9 2.80 2.95 2.22; H10 2.09 3.60 3.72; N11 1.23 1.80 2.96; C12 0.03 1.86 3.80; H13 -0.77 2.41 3.29; H14 -0.32 0.84 4.01; H15 0.25 2.36 4.77; C16 2.24 0.93 3.58; H17 3.11 0.84 2.91; H18 1.81 -0.08 3.72; H19 2.57 1.33 4.56; Cu(s) -0.02 0.11 -1.08; Al(s) 0.92 2.06 0.09; Al(s) 2.00 -1.04 0.20; Al(s) -2.13 0.93 0.12; Al(s) -1.02 -1.98 0.24; Al(s) 1.98 5.06 0.34; Al(s) -1.13 4.19 -0.05"}}, "doubts": ["Some of these results are doubtful; see the notes after them."], "notes_on_the_results": {"doubts": ["Cu* moves distant atoms of the slab by up to 0.63 Å, so its energy may include a change of the face itself.", "On a rigid slab the saddle has no imaginary mode, so its lowest one is left out of the rates."]}, "run_times": ["a search for a fragment's poses with the learned potential PET-MAD (107 atoms): 711 s on 16 vCPUs (AMD EPYC).", "a search for a step's saddles with the learned potential PET-MAD (107 atoms): 1,285 s on 16 vCPUs (AMD EPYC).", "rev-vdW-DF2 search for a saddle and its ends in our DFT code, with the learned potential PET-MAD choosing the steps (107 atoms): 2,927 s on 32 vCPUs (AMD EPYC).", "rev-vdW-DF2 relaxation of a slab in our DFT code (88 atoms): 45 s on 16 vCPUs (AMD EPYC).", "rev-vdW-DF2 single point on a slab in our DFT code, with a search for lower electronic states, 3 runs (88 to 107 atoms): 29 to 312 s each on 16 vCPUs (AMD EPYC).", "r²SCAN+rVV10 single point on a slab in our DFT code, with a search for lower electronic states, 2 runs (88 to 107 atoms): 112 to 281 s each on 16 vCPUs (AMD EPYC, Intel Xeon).", "optB88-vdW single point on a slab in our DFT code, with a search for lower electronic states, 2 runs (88 to 107 atoms): 32 to 61 s each on 16 vCPUs (AMD EPYC).", "RPBE single point on a slab in our DFT code, with a search for lower electronic states, 2 runs (88 to 107 atoms): 34 to 55 s each on 16 vCPUs (AMD EPYC, Intel Xeon).", "searches for saddles and their ends with a learned potential, and not DFT (107 atoms): 30 s on one shared H100.", "rev-vdW-DF2 force constants of an adsorbate by finite differences in our DFT code, 4 runs (107 atoms): 849 to 1,461 s each on 16 vCPUs (AMD EPYC, Intel Xeon)."]}